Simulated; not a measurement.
{"material": "amorphous La₂O₃", "defect": "interstitial Ca", "method": "These results are calculated by density functional theory, in the hybrid HSE06 unless a key names another functional. The film is modelled by 6 periodic cells, with no surface, which were chosen from 9 for a low energy and a wide gap. First the learned potential PET-MAD-S 1.6 quenched them from the melt at about 400 K/ps, with springs to keep hot anions from pairing. r²SCAN then aged each by keeping whichever of over 100 local disturbances lowered it, and r²SCAN+rVV10 relaxed it to zero stress. Plain r²SCAN then relaxed its atoms once more. Each site is a random hollow of a cell. The film only relaxes about the defect, and isn't melted or annealed with it, so an impurity that was there during growth may be bonded otherwise. The search can move the defect by a bond or more, and to another place at each charge. Our plane-wave PAW DFT code relaxed each charge at fixed volume and spin, first in r²SCAN (500 eV) from distorted starts and from the neighbouring charges' structures, and then in HSE06 (450 eV) from the best of those, at Γ. Spin–orbit coupling and zero-point motion are left out. Charged cells have Kumagai and Oba's correction, and vertical levels that of Gake et al., both in our own code, with the film's dielectric constants from perturbation theory in r²SCAN, at Γ in one to three of its cells.", "known_error": "In our tests, mostly on vacancies, H and main-group guests in oxides and nitrides, a site's thermodynamic level in HSE06 moved by 0.05 eV in VASP at the same structures (root mean square), by 0.2 in a cell four times as large, and by 0.2 with 60% more starts, which moved a mean of six sites by 0.1. Most hardly moved, and a few by 1 eV or more. Those starts moved HSE06's vertical levels by 0.4 eV, and formation energies in both HSE06 and r²SCAN by 0.2, apart from two sites in Si₃N₄. Where we compared them, HSE06's gaps of such cells lay from about 1.5 eV under measured ones (SiO₂ and AlN) to about 1 over (Nb₂O₅), so whether a level near an edge is in a real film's gap isn't settled.", "check_against_measurements": "In HSE06, eleven vertical levels in amorphous oxides were 0.9 eV from measured absorption, photoemission and detrapping energies (root mean square), which misses our bar of 0.6, though an absorption also has the attraction that these leave out. The error in a change was 1.2 eV, against 2.1 for predicting none. HSE06's thermodynamic levels in two silicate glasses failed against redox potentials in melts: under 80% of pairs were in order, and changes were worse than predicting none. A melt compensates each charge and these cells don't, and the errors follow the defect's charge, by about 1 eV for each unit.", "definitions": "A level is the Fermi level at which two relaxed charges are equal in energy, whatever barrier lies between them. A vertical level keeps the atoms of its first charge, and has no attraction between electron and hole. Each method's edges are its own highest filled and lowest empty levels of the same cell with nothing added. They can be tail states, and they and the film's own traps can lie on the miscoordinated atoms that a fast quench leaves. U is the level at which a charge gains an electron less that at which it loses one. It is given only at sites where every carrier is on or beside the defect, and the spin on the Ca changes in both steps with no bond between anions made or broken, so its mean needn't be the difference of the mean levels. A carrier counts as spread if under about half of it lies in a sphere of 15 atoms' volume. So small a cell can't hold a shallow, hydrogen-like state. A state with no unpaired electron is spin-restricted. Each method has its own state of each charge, which is the lowest that it found, except that one with a spread carrier has to be 0.7 eV lower to count, and one with a carrier trapped elsewhere 0.5 eV. Charges that weren't tried can be lower, as the film itself can trap further carriers. A bond is any contact within 0.45 Å of the covalent radii's sum that no third atom bridges at over 80°. Formation energies have the Fermi level at the method's own valence edge, and exchange atoms with fcc Ca. They leave out what the glass itself gained, where undoing the defect shows a gain. If the Ca held all the change, its formal valence would be the charge. An atom's spin or share is that in its Voronoi cell.", "charges_tried": ["+2", "+1", "0"], "site": "2 of 6", "place_angstrom": [7.67, 4.68, 8.27], "the_host_cells_atoms_by_number_of_bonds_in_r2scan": {"La": {"5": 3, "6": 22, "7": 17}, "O": {"3": 2, "4": 45, "5": 16}}, "structure_before_relaxing_made_from_the_r2scan_host": {"lattice_angstrom": [[12.335, 0.01, 0.877], [-0.002, 11.913, -0.196], [0.878, -0.191, 12.396]], "positions_angstrom": {"La1": [11.72, 5.11, 2.46], "La2": [-0.55, 11.29, 6.89], "La3": [0.9, 1.71, 1.1], "La4": [11.91, 8.24, 10.0], "La5": [2.47, 1.95, 6.88], "La6": [9.35, 4.81, 5.57], "La7": [5.28, 7.83, 4.28], "La8": [2.35, 6.82, 10.93], "La9": [1.89, 8.21, 2.51], "La10": [5.73, 7.85, 12.79], "La11": [8.53, 6.84, 8.87], "La12": [2.26, 8.27, 6.53], "La13": [7.99, 1.18, 5.45], "La14": [11.58, 1.24, 11.37], "La15": [8.39, 9.95, 6.96], "La16": [6.01, 4.24, 5.28], "La17": [12.45, 4.73, 8.74], "La18": [10.78, 10.87, 4.15], "La19": [6.68, 4.96, 1.93], "La20": [8.9, 7.6, 3.57], "La21": [12.09, 2.6, 5.4], "La22": [7.6, 1.67, 12.26], "La23": [9.28, 2.29, 2.24], "La24": [8.81, 10.61, 10.52], "La25": [4.78, 1.64, 3.23], "La26": [5.71, 0.94, 9.25], "La27": [4.99, 11.0, 5.89], "La28": [4.18, 5.23, 8.03], "La29": [11.47, 10.15, 0.89], "La30": [1.86, 11.37, 3.78], "La31": [7.36, 10.86, 2.18], "La32": [6.46, 4.61, 10.71], "La33": [4.02, 11.33, 0.02], "La34": [5.31, 8.68, 8.92], "La35": [8.42, 8.11, 0.33], "La36": [2.36, 10.85, 9.66], "La37": [3.16, 4.82, 1.18], "La38": [2.68, 2.66, 10.33], "La39": [10.42, 4.86, 11.69], "La40": [9.26, 2.66, 8.71], "La41": [11.43, 7.8, 6.16], "La42": [2.6, 4.99, 4.57], "O43": [13.7, 0.99, 9.83], "O44": [10.68, 9.62, 11.58], "O45": [9.04, 0.3, 3.48], "O46": [5.75, 0.48, 1.49], "O47": [4.12, 3.51, 6.28], "O48": [9.9, 0.02, 6.37], "O49": [3.83, 12.54, 10.68], "O50": [4.22, 10.81, 8.15], "O51": [10.41, 9.34, 8.23], "O52": [6.82, 8.51, 2.63], "O53": [7.16, 2.91, 3.63], "O54": [9.44, 6.22, 1.58], "O55": [1.07, 9.84, 7.94], "O56": [4.53, 5.93, 11.65], "O57": [6.68, -0.18, 10.95], "O58": [13.6, 3.72, 6.82], "O59": [6.92, 11.98, 7.09], "O60": [12.28, 0.83, 3.84], "O61": [8.77, 4.7, 9.81], "O62": [4.46, 9.42, 14.0], "O63": [2.85, 0.79, 2.04], "O64": [1.49, 7.08, 4.57], "O65": [8.97, 3.46, 13.06], "O66": [13.6, 8.9, 11.7], "O67": [9.36, 6.72, 6.78], "O68": [0.82, 0.82, 5.74], "O69": [2.44, 3.52, 12.39], "O70": [7.61, 9.08, 9.07], "O71": [3.99, 6.8, 2.36], "O72": [4.2, 6.32, 5.82], "O73": [7.81, 3.28, 6.62], "O74": [9.55, 9.46, 2.18], "O75": [2.21, 4.11, 8.59], "O76": [9.97, 7.04, 10.69], "O77": [10.15, 0.45, 9.63], "O78": [0.04, 12.14, -0.8], "O79": [4.74, 3.26, 9.47], "O80": [6.17, 6.3, 8.95], "O81": [8.75, 0.69, 0.34], "O82": [6.63, 6.41, 0.06], "O83": [4.5, 4.07, 3.35], "O84": [7.11, 6.02, 4.21], "O85": [11.06, 3.02, 0.91], "O86": [7.36, 2.37, 10.06], "O87": [0.24, 6.95, 7.19], "O88": [5.2, 3.7, 0.49], "O89": [6.73, 9.67, 0.01], "O90": [1.15, 6.62, 0.94], "O91": [3.41, 9.48, 4.81], "O92": [10.41, 3.51, 3.92], "O93": [3.61, 9.33, -1.38], "O94": [6.29, -0.03, 4.3], "O95": [11.18, 3.22, 10.17], "O96": [3.25, 7.37, 8.6], "O97": [12.62, 5.98, 11.01], "O98": [12.51, -1.95, 6.03], "O99": [9.59, 9.13, 5.15], "O100": [1.11, 3.88, 2.87], "O101": [6.24, 9.04, 6.2], "O102": [10.73, 3.74, 7.1], "O103": [12.7, 9.93, 2.89], "O104": [10.87, 6.38, 4.28], "O105": [3.54, 0.73, 5.07], "Ca106": [7.67, 4.68, 8.27]}}, "gap_in_hse06_ev": 4.82, "gap_in_r2scan_ev": 3.8, "levels": [{"charges": "+2/+1", "above_valence_edge_in_hse06_ev": 3.66, "below_conduction_edge_in_hse06_ev": 1.17, "above_valence_edge_in_r2scan_ev": 3.02}, {"charges": "+1/0", "above_valence_edge_in_hse06_ev": 4.33, "below_conduction_edge_in_hse06_ev": 0.5, "above_valence_edge_in_r2scan_ev": 3.61}], "vertical_levels": [{"from_charge": "+1", "to_charge": "+2", "above_valence_edge_in_hse06_ev": 2.63, "below_conduction_edge_in_hse06_ev": 2.19}, {"from_charge": "0", "to_charge": "+1", "above_valence_edge_in_hse06_ev": 3.67, "below_conduction_edge_in_hse06_ev": 1.16}], "u_by_charge_in_hse06_ev": {"+1": 0.67}, "gained_by_the_glass_itself_in_r2scan_ev": 0.04, "states_in_hse06": [{"charge": "+2", "unpaired_electrons": 0, "lowest_of_the_charges_tried_at_fermi_levels": "below 3.66 eV", "formation_energy_in_r2scan_ev": -5.95, "correction_included_in_hse06_ev": 0.5, "bonds_of_the_added_Ca": "O at 2.21, O at 2.25, O at 2.31, O at 2.40, O at 2.46, O at 2.57 Å", "unpaired_electrons_tried_in_either_method": [0], "starts": {"HSE06": 2, "r²SCAN": 9}, "largest_force_ev_per_angstrom": 0.032, "relaxed_positions_of_atoms_that_moved_over_0.15_angstrom": {"La1": [11.89, 4.81, 2.44], "La2": [-0.35, 11.31, 6.8], "La3": [1.22, 1.24, 1.1], "La4": [11.69, 8.24, 9.94], "La5": [2.74, 1.98, 7.0], "La6": [9.51, 4.79, 5.42], "La7": [5.17, 7.83, 4.4], "La8": [2.15, 6.95, 10.93], "La9": [1.23, 8.26, 2.46], "La10": [5.02, 7.7, 12.98], "La11": [8.44, 6.44, 8.79], "La12": [2.2, 8.43, 6.6], "La13": [8.2, 1.12, 5.57], "La14": [11.83, 1.47, 11.38], "La15": [8.08, 9.17, 6.58], "La17": [12.66, 4.82, 8.78], "La18": [10.96, 11.02, 4.24], "La20": [8.94, 7.68, 3.35], "La21": [12.26, 2.51, 5.51], "La22": [7.8, 1.55, 12.04], "La24": [8.94, 10.77, 9.67], "La25": [4.98, 1.73, 3.23], "La26": [5.7, 0.44, 9.5], "La27": [5.19, 10.96, 5.95], "La28": [4.07, 5.33, 8.0], "La29": [10.81, 10.32, 0.65], "La30": [2.22, 11.36, 3.92], "La31": [7.26, 10.83, 2.49], "La32": [6.29, 4.7, 11.06], "La33": [4.23, 11.15, 0.28], "La35": [7.77, 8.23, -0.06], "La36": [2.33, 10.75, 9.88], "La37": [3.06, 4.65, 1.29], "La38": [3.01, 2.6, 10.5], "La40": [9.77, 2.48, 8.55], "La42": [2.49, 5.21, 4.47], "O43": [14.13, 1.07, 10.02], "O44": [10.18, 9.62, 11.22], "O46": [6.03, 0.59, 1.46], "O47": [4.91, 3.29, 6.95], "O48": [10.44, 0.88, 6.37], "O49": [3.88, 12.28, 11.07], "O50": [4.31, 10.74, 8.28], "O51": [10.32, 9.55, 8.07], "O52": [7.01, 9.2, 4.19], "O53": [7.32, 3.13, 3.56], "O54": [8.68, 6.4, 1.3], "O56": [4.21, 5.62, 11.53], "O57": [6.8, -0.63, 11.07], "O58": [13.93, 3.76, 6.93], "O59": [7.32, 11.43, 7.0], "O60": [12.66, 0.7, 3.95], "O61": [8.45, 4.27, 9.75], "O62": [3.76, 9.45, 14.17], "O63": [3.16, 0.67, 2.17], "O64": [1.37, 7.23, 4.61], "O65": [8.83, 3.45, 12.93], "O66": [13.18, 8.97, 11.68], "O67": [9.15, 6.82, 6.63], "O68": [1.1, 0.85, 5.87], "O69": [2.34, 3.16, 12.61], "O70": [7.61, 8.68, 9.08], "O71": [3.7, 6.69, 2.55], "O72": [4.27, 6.08, 5.78], "O73": [8.01, 3.3, 6.57], "O74": [8.89, 9.32, 1.7], "O75": [2.38, 4.02, 8.79], "O76": [9.78, 6.83, 10.59], "O77": [10.71, 0.5, 9.54], "O79": [5.2, 2.78, 9.92], "O80": [6.16, 5.78, 8.84], "O81": [9.03, 0.91, 0.21], "O82": [6.06, 6.56, 0.11], "O83": [4.43, 4.01, 3.56], "O84": [7.05, 6.19, 4.03], "O85": [10.81, 3.43, 0.81], "O86": [7.84, 1.45, 9.52], "O88": [5.08, 3.65, 0.63], "O89": [5.89, 9.4, 0.95], "O91": [3.53, 9.59, 4.97], "O92": [10.57, 3.38, 3.89], "O93": [3.25, 9.18, -1.31], "O94": [6.37, 0.25, 4.44], "O95": [11.3, 3.37, 10.06], "O98": [12.66, -1.98, 5.9], "O99": [9.8, 9.18, 5.01], "O101": [5.74, 8.66, 6.66], "O102": [10.96, 4.02, 7.05], "O103": [11.84, 9.66, 2.61], "O104": [10.83, 6.38, 4.1], "O105": [3.78, 0.76, 5.21], "Ca106": [6.73, 3.32, 8.37]}}, {"charge": "+1", "unpaired_electrons": 1, "carriers": "on or beside the defect", "lowest_of_the_charges_tried_at_fermi_levels": "above 3.66 eV and below 4.33 eV", "formation_energy_in_r2scan_ev": -2.92, "correction_included_in_hse06_ev": 0.2, "bonds_of_the_added_Ca": "O at 2.21, O at 2.29, O at 2.30, O at 2.34, O at 2.62, La at 4.19 Å", "atoms_with_most_spin": [{"atom": "Ca106", "spin": 0.24}, {"atom": "La27", "spin": 0.18, "from_the_added_atom_angstrom": 4.2, "bonds": "O at 2.35, O at 2.42, O at 2.42, O at 2.45, O at 2.46, O at 2.58, Ca at 4.19 Å"}, {"atom": "La26", "spin": 0.16, "from_the_added_atom_angstrom": 3.2, "bonds": "O at 2.29, O at 2.33, O at 2.33, O at 2.42, O at 2.44 Å"}, {"atom": "La5", "spin": 0.1, "from_the_added_atom_angstrom": 3.8, "bonds": "O at 2.33, O at 2.34, O at 2.37, O at 2.44, O at 2.52 Å"}], "other_minima": [{"uncorrected_energy_over_this_in_hse06_ev": 0.36, "unpaired_electrons": 1}], "unpaired_electrons_tried_in_either_method": [1], "starts": {"HSE06": 2, "r²SCAN": 20}, "largest_force_ev_per_angstrom": 0.032, "relaxed_positions_of_atoms_that_moved_over_0.15_angstrom": {"La1": [11.99, 4.77, 2.52], "La3": [1.15, 0.74, 1.01], "La4": [11.42, 8.24, 9.89], "La5": [2.82, 2.11, 7.06], "La6": [9.44, 4.78, 5.42], "La7": [4.75, 8.1, 4.07], "La8": [1.99, 6.89, 10.81], "La9": [0.93, 8.38, 2.37], "La10": [4.79, 7.16, 13.0], "La11": [8.23, 6.36, 8.76], "La12": [2.08, 8.59, 6.69], "La13": [8.16, 1.04, 5.56], "La14": [11.79, 1.57, 11.28], "La15": [7.95, 9.02, 6.44], "La16": [5.92, 4.33, 5.1], "La17": [12.56, 4.81, 8.86], "La18": [10.96, 11.12, 4.22], "La20": [8.93, 7.52, 3.29], "La21": [12.25, 2.55, 5.61], "La22": [7.85, 1.36, 12.27], "La24": [8.63, 10.77, 9.45], "La25": [5.05, 1.44, 3.31], "La26": [5.25, 0.47, 10.06], "La27": [5.15, 11.08, 6.33], "La28": [4.12, 5.78, 7.94], "La29": [10.5, 10.49, 0.49], "La30": [2.16, 11.46, 4.13], "La31": [7.28, 10.6, 2.61], "La32": [6.19, 4.45, 10.99], "La33": [4.18, 10.68, 0.52], "La34": [5.37, 8.78, 9.26], "La35": [7.56, 8.19, -0.11], "La36": [2.23, 10.38, 10.04], "La37": [3.2, 4.0, 1.55], "La38": [2.71, 3.25, 10.64], "La39": [10.45, 4.94, 11.89], "La40": [9.54, 2.55, 8.58], "La42": [2.44, 5.33, 4.58], "O43": [13.84, 2.02, 10.0], "O44": [9.89, 9.62, 11.13], "O46": [6.02, 0.19, 1.48], "O47": [4.75, 3.73, 6.99], "O48": [10.44, 0.9, 6.29], "O49": [3.65, 11.86, 11.46], "O50": [4.16, 10.82, 8.58], "O51": [10.36, 9.48, 7.96], "O52": [6.95, 8.77, 4.12], "O53": [7.15, 2.78, 3.47], "O54": [8.52, 6.37, 1.24], "O55": [0.92, 10.01, 8.06], "O56": [4.06, 5.09, 11.85], "O57": [6.47, -1.31, 10.94], "O58": [13.93, 3.91, 7.1], "O59": [7.63, 11.29, 7.03], "O60": [12.68, 0.83, 4.07], "O61": [7.92, 4.11, 9.36], "O62": [3.92, 8.9, 14.56], "O63": [3.15, 0.35, 2.27], "O64": [1.39, 7.39, 4.51], "O65": [8.88, 3.34, 12.92], "O66": [12.91, 8.87, 11.65], "O67": [9.11, 6.81, 6.63], "O68": [1.1, 0.91, 6.02], "O69": [2.29, 2.8, 12.89], "O70": [7.69, 8.64, 8.91], "O71": [4.06, 6.17, 2.57], "O72": [4.34, 6.32, 5.61], "O73": [7.81, 3.21, 6.47], "O74": [8.88, 9.21, 1.62], "O75": [2.36, 5.0, 9.18], "O76": [9.56, 6.73, 10.54], "O77": [10.51, 0.59, 9.53], "O78": [-0.16, 12.01, -1.12], "O79": [4.8, 2.83, 9.88], "O80": [5.88, 6.27, 9.28], "O81": [9.2, 0.78, 0.4], "O82": [5.96, 6.32, 0.03], "O83": [4.24, 3.62, 3.72], "O84": [7.54, 5.68, 4.02], "O85": [10.87, 3.52, 0.79], "O86": [7.56, 1.27, 9.93], "O88": [5.21, 3.21, 0.64], "O89": [5.77, 9.03, 1.22], "O90": [0.97, 6.7, 0.83], "O91": [3.47, 9.76, 5.19], "O92": [10.56, 3.38, 3.92], "O93": [2.98, 8.91, -1.05], "O94": [6.35, -0.08, 4.57], "O95": [10.97, 3.49, 10.08], "O96": [3.07, 7.82, 8.67], "O97": [12.29, 6.1, 10.96], "O99": [9.81, 9.17, 4.81], "O100": [1.2, 4.07, 3.14], "O101": [5.67, 8.85, 6.88], "O102": [10.85, 3.96, 7.15], "O103": [12.12, 10.31, 2.36], "O104": [10.88, 6.39, 4.09], "O105": [3.8, 0.82, 5.33], "Ca106": [6.37, 2.82, 8.19]}}, {"charge": "0", "unpaired_electrons": 0, "carriers": "on or beside the defect", "lowest_of_the_charges_tried_at_fermi_levels": "above 4.33 eV", "formation_energy_in_r2scan_ev": 0.69, "bonds_of_the_added_Ca": "O at 2.24, O at 2.29, O at 2.30, O at 2.37, O at 2.78, La at 4.22 Å", "other_minima": [{"uncorrected_energy_over_this_in_hse06_ev": -0.16, "unpaired_electrons": 2, "carriers": "some trapped elsewhere in the film"}], "unpaired_electrons_tried_in_either_method": [0, 2], "starts": {"HSE06": 2, "r²SCAN": 32}, "largest_force_ev_per_angstrom": 0.027, "relaxed_positions_of_atoms_that_moved_over_0.15_angstrom": {"La1": [12.0, 4.77, 2.5], "La3": [1.13, 0.72, 0.96], "La4": [11.43, 8.24, 9.87], "La5": [2.85, 2.14, 6.99], "La6": [9.49, 4.79, 5.42], "La7": [4.69, 8.18, 4.09], "La8": [1.98, 6.91, 10.81], "La9": [0.9, 8.4, 2.34], "La10": [4.78, 7.16, 13.04], "La11": [8.23, 6.36, 8.74], "La12": [2.1, 8.52, 6.64], "La13": [8.12, 1.0, 5.59], "La14": [11.79, 1.58, 11.25], "La15": [7.93, 9.0, 6.4], "La16": [6.04, 4.15, 5.05], "La17": [12.58, 4.78, 8.86], "La18": [10.94, 11.14, 4.21], "La20": [8.91, 7.51, 3.27], "La21": [12.26, 2.55, 5.59], "La22": [7.86, 1.37, 12.27], "La24": [8.64, 10.77, 9.41], "La25": [5.03, 1.39, 3.31], "La26": [5.28, 0.53, 10.01], "La27": [5.12, 11.11, 6.34], "La28": [4.11, 5.89, 7.96], "La29": [10.5, 10.5, 0.46], "La30": [2.12, 11.44, 4.08], "La31": [7.27, 10.57, 2.59], "La32": [6.19, 4.48, 10.98], "La33": [4.18, 10.7, 0.46], "La34": [5.4, 8.81, 9.28], "La35": [7.55, 8.19, -0.14], "La36": [2.25, 10.36, 9.99], "La37": [3.2, 3.96, 1.54], "La38": [2.71, 3.28, 10.62], "La39": [10.45, 4.94, 11.87], "La40": [9.51, 2.55, 8.56], "La41": [11.3, 7.89, 6.14], "La42": [2.46, 5.35, 4.55], "O43": [13.8, 2.15, 9.92], "O44": [9.89, 9.62, 11.1], "O46": [6.03, 0.17, 1.47], "O47": [4.73, 3.94, 6.89], "O48": [10.43, 0.9, 6.28], "O49": [3.65, 11.87, 11.41], "O50": [4.2, 10.83, 8.58], "O51": [10.39, 9.48, 7.95], "O52": [6.94, 8.72, 4.09], "O53": [7.17, 2.72, 3.46], "O54": [8.5, 6.38, 1.21], "O55": [0.91, 10.01, 8.06], "O56": [4.05, 5.09, 11.88], "O57": [6.48, -1.3, 10.91], "O58": [13.92, 3.91, 7.06], "O59": [7.68, 11.24, 7.03], "O60": [12.66, 0.84, 4.03], "O61": [7.92, 4.13, 9.37], "O62": [3.91, 8.91, 14.61], "O63": [3.13, 0.35, 2.22], "O64": [1.24, 7.35, 4.42], "O65": [8.89, 3.34, 12.94], "O66": [12.91, 8.87, 11.66], "O67": [9.12, 6.81, 6.61], "O68": [1.1, 0.92, 6.0], "O69": [2.31, 2.78, 12.86], "O70": [7.71, 8.64, 8.89], "O71": [4.1, 6.21, 2.68], "O72": [3.77, 6.8, 5.83], "O73": [7.87, 3.25, 6.46], "O74": [8.88, 9.21, 1.58], "O75": [2.37, 5.06, 9.2], "O76": [9.55, 6.73, 10.53], "O77": [10.52, 0.6, 9.51], "O78": [-0.15, 12.02, -1.18], "O79": [4.79, 2.89, 9.83], "O80": [5.91, 6.32, 9.33], "O81": [9.22, 0.79, 0.39], "O82": [5.94, 6.32, 0.06], "O83": [4.27, 3.6, 3.68], "O84": [7.57, 5.61, 4.0], "O85": [10.89, 3.52, 0.77], "O86": [7.59, 1.28, 9.95], "O88": [5.22, 3.22, 0.6], "O89": [5.76, 9.04, 1.18], "O90": [0.99, 6.71, 0.83], "O91": [3.42, 9.8, 5.2], "O92": [10.58, 3.39, 3.89], "O93": [3.05, 8.91, -0.99], "O94": [6.33, -0.16, 4.56], "O95": [10.95, 3.49, 10.07], "O96": [3.03, 7.92, 8.76], "O97": [12.28, 6.09, 10.96], "O98": [12.54, -1.89, 5.89], "O99": [9.8, 9.17, 4.77], "O100": [1.2, 4.07, 3.11], "O101": [5.67, 8.86, 6.86], "O102": [10.87, 3.95, 7.15], "O103": [12.11, 10.35, 2.33], "O104": [10.85, 6.38, 4.03], "O105": [3.74, 0.8, 5.26], "Ca106": [6.3, 2.93, 8.11]}}]}